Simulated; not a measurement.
{"title": "A matched pair for the selective deposition of HfO₂: Hf(NMe₂)₄, with no inhibitor, on W(110) and on ZnO", "precursor": "Hf(NMe₂)₄ [tetrakis(dimethylamido)hafnium]", "series": ["Selective deposition: Hf(NMe₂)₄ [tetrakis(dimethylamido)hafnium], with no inhibitor, on two surfaces. The first is bare W(110), and the second is each member in turn"], "method": "Plane-wave PAW DFT, on periodic slabs. Learned potentials quenched any glass and proposed the poses and paths, and r²SCAN+rVV10 refined the lowest, so it gives the structures, bond lengths and charges. The other functionals' energies are single points on those structures, with hybrids only where the slab has a gap. A lower pose or path may exist, and only a few sorts of first reaction were searched.", "known_errors": "Such calculations failed our test of whether they predict a measured selectivity. A kinetic rule, which we fixed beforehand, turned their energies into a call of growth on one surface, on the other, or with no selectivity. It was right for 22 of 50 published cases (44%), where always saying “no selectivity” is right for 25. Of the 25 selective cases it got 6 and had 3 backwards, and it called 9 of the other 25 selective. Where all the functionals agreed it was right for 19 of 38. On 24 further cases it got 11, as does that same guess. This tests the slabs, the energies and that rule together, and says nothing of any one energy's accuracy. The simpler comparisons of rates that are given here weren't tested themselves, and neither they nor the methods' agreement should be read as a forecast of whether or where a film grows. Each surface is one small, ideal patch, which is taken to stay as it is. A rate is that of the most reactive site that was found, however scarce, so a face with few such sites can seem as reactive as one with many. Steps, grain boundaries, dirt, later reactions, the precursor's decomposition in the gas and the growth of nuclei are left out, so a ratio of first steps' rates isn't a film's selectivity. This method's transition states missed our check against measurements: r²SCAN+rVV10 put 18 of 19, mostly of small molecules on silicon and metals, lower against the gas than experiments do, and was off by 0.38 eV on average (76% of their mean size, or 3.7 decades in a rate at 250 °C), and rev-vdW-DF2 by 0.30 eV (59%). A second check judged r²SCAN+rVV10's mean errors by pass marks that we fixed beforehand. Its measurements are mostly of small molecules, and its desorptions mostly of weakly bound ones, near 200 K. The 55 free-energy barriers to desorption from metals were 22% off, mostly too high, which passes, but is no better than guessing one value for all (rev-vdW-DF2 was 30% off, mostly too low, and misses). Without Au and Ag r²SCAN+rVV10's error is 32%, which would miss. The 31 on bare oxides and graphite were 18% off, which passes (rev-vdW-DF2 was 29% off, and misses). The 20 prefactors of desorption were 1.5 decades off, mostly too high, which only just passes, but is no better than guessing one value for all. The 16 free-energy barriers to a first reaction on metals were 26% off, mostly too low, which misses (rev-vdW-DF2 was 26% off, mostly too low, and misses). The 14 free-energy barriers to a layer's decomposition on metals were 51% off, mostly too high, which misses, and is no better than guessing one value for all (rev-vdW-DF2 was 50% off, and misses). The worst was four times too high, in a perfect layer that left its fragments no free site, and 3 more layers gave no value. The 10 chances that a precursor reacts at a collision were 4.2 decades off, too high in 8, which misses, and is no better than guessing one value for all (rev-vdW-DF2 was 4.0 decades off, too high in 8, and misses). About half of those references are our estimates from the dose that saturates a face, whereas the calculation is for its best site. The 12 chances that H₂ or CH₄ reacts at a collision with a metal were 1.6 decades off, too high in 12, which passes (rev-vdW-DF2 was 1.0 decades off, too high in 10, and passes). The 43 full layers' densities were 27% off, which misses. On metals the outcome was right for 42 of 43 molecules that react on heating, and 18 of 27 that leave whole, which misses. Another 5 of its slowest cases hadn't ended. No rate was checked for a precursor of Mo, Ru or Hf, on a native oxide, or for any precursor on a layer.", "definitions": "Energies are electronic ones, in eV, with no zero-point term. A binding energy, a top and a reaction energy count from the surface and the molecule apart, and are negative where they lie lower. A reaction's top is its highest saddle, or what stands in for one, and its products may lie higher still. Its barrier is that top above the whole molecule's bound state, as it's given. No barrier was searched between that state and the gas or a path's start, so the desorption barrier is taken as the binding's size. A reaction's values are those of the site where its path was followed, and its product may lie lower at another. A table of the fastest reaction's rates takes each method's own fastest at each temperature. A star marks what is bound to the surface, and ·H a molecule or ligand that has taken up a hydrogen.", "rates": {"about": "Rates are by transition-state theory, from each named method's energies on r²SCAN+rVV10's structures, with a value for each temperature. The spread is the range of the methods' logarithms. rev-vdW-DF2 and optB88-vdW are close kin, so their agreement shows little. Gases are ideal, with their translation, rigid rotation, symmetry number and spin. Calculated vibrations are r²SCAN+rVV10's harmonic ones, of the whole molecule and of the surface's light atoms that it engages. A small imaginary one counts as real, and any under 50 cm⁻¹ is raised to that. Estimated vibrations come from a rule of ours, which turns a gas's rigid motions into soft vibrations and is fitted to calculated ones, so their prefactors are only typical ones. On 919 calculated states, most of them outside that fit, it misses the free energy's thermal part by 12% on average (about 13-fold in a rate at 280 °C), and by far more with bulky ligands, so it's shifted to match a like calculated state where there is one. Every site is taken to cover 0.2 nm², to match the calculated one, to ignore its neighbours and to trap each molecule that strikes it while it's empty. Desorption follows from that by detailed balance. “At once” marks a constant over kT/h, about 10¹³ s⁻¹, where this theory fails and no spread is given. A reaction's rate is how fast an unreacted site is converted for good, if that were its only reaction. A product can fall back until its by-product leaves, or until a further step uses it up, which is assumed to take a second. Only the time that a site spends unreacted is counted, so a rate can exceed that step's. An H atom that splits off an arriving molecule on a metal is assumed not to return. The rate includes the wait for a molecule, so it can't exceed the collisions, and methods that all reach that limit may still differ on the barrier. Tunnelling, other conformers and a weakly bound molecule's free gliding are left out, so the spread isn't the whole error. These are single steps on an ideal face, and not rates of growth.", "celsius": [150, 250, 350], "pressures_Pa": {"precursor": 10}}, "surfaces": {"W(110)": {"is": "bare W(110)", "work_function_eV": {"r²SCAN+rVV10": 4.99}}, "ZnO": {"is": "hydroxylated wurtzite ZnO(0001), with 5.6 bridging OH per nm²", "note": "The slab is undoped, so the field of the crystal's spontaneous polarisation isn't screened by carriers.", "slab's_band_edges_from_the_vacuum_eV": {"r²SCAN+rVV10": {"highest_filled": -4.23, "lowest_empty": -2.67}, "HSE06-D3(BJ)": {"highest_filled": -4.99, "lowest_empty": -2.13}}}}, "precursor_on_the_clean_surfaces": {"W(110)": {"cell": "1.13 nm², 64 atoms before the gas, 3×3 k-points and 510 eV", "whole_molecule": {"held_by": "3 bonds between its Hf and the face's W and 3 bonds between its N and the face's W", "shortest_distances_Å": {"its Hf to the face's W": 2.97, "its N to the face's W": 2.3}, "its_most_stretched_bond": "Hf–N, by 7%", "bader_charge_of_the_bound_molecule_e": -0.37, "binding_energy_eV": {"r²SCAN+rVV10": -4.02, "rev-vdW-DF2": -3.41, "optB88-vdW": -3.36, "spread": "0.66 eV (16%)"}, "vibrations": "calculated", "desorption": {"log10_prefactor_per_second_at_250_C": 23.8, "log10_rate_constant_per_second": {"r²SCAN+rVV10": [-23.7, -14.6, -8.5], "rev-vdW-DF2": [-16.6, -8.8, -3.6], "optB88-vdW": [-15.9, -8.3, -3.2], "spread": [7.8, 6.3, 5.3]}}}, "fastest_reaction_by_r²SCAN+rVV10_at_250_C": {"equation": "Hf(NMe₂)₄ → C₈H₂₃HfN₄* + H*, by C–H scission", "sort": "scission of one of its C–H bonds", "lengths_at_its_top_Å": {"C–H, parting": 1.48}, "bader_charge_of_the_gas's_atoms_at_its_end_e": -1.24, "barrier_eV": {"r²SCAN+rVV10": 0.4, "rev-vdW-DF2": 0.37, "optB88-vdW": 0.44, "spread": "0.07 eV (18%)"}, "reaction_energy_eV": {"r²SCAN+rVV10": -4.89, "rev-vdW-DF2": -4.13, "optB88-vdW": -3.96, "spread": "0.93 eV (19%)"}, "vibrations": "calculated", "log10_prefactor_per_second_at_250_C": 13.2}, "log10_rate_of_the_fastest_reaction_per_site_per_second": {"r²SCAN+rVV10": [4.1, 4.1, 4.0], "rev-vdW-DF2": [4.1, 4.1, 4.0], "optB88-vdW": [4.1, 4.1, 4.0], "spread": [0.0, 0.0, 0.0]}, "other_reactions": [{"equation": "Hf(NMe₂)₄ → Hf(NMe₂)₃* + NMe₂*", "doubts": ["Some of these results are doubtful; see the notes after them."], "r²SCAN+rVV10": {"reaction_energy_eV": -4.24}, "notes_on_the_results": {"doubts": ["At 250 °C its product mostly falls back.", "One of its bonds parts where no saddle was located, so its saddle is that of another stage."]}}]}, "ZnO": {"cell": "1.08 nm², 114 atoms before the gas, 1×1 k-points and 540 eV", "doubts": ["Some of these results are doubtful; see the notes after them."], "whole_molecule": {"held_by": "2 bonds between its Hf and the face's O and 2 bonds between its N and the face's Zn", "shortest_distances_Å": {"its Hf to the face's O": 2.11, "its N to the face's Zn": 2.06}, "its_most_stretched_bond": "Hf–N, by 16%", "bader_charge_of_the_bound_molecule_e": 0.08, "binding_energy_eV": {"r²SCAN+rVV10": -3.54, "rev-vdW-DF2": -2.85, "optB88-vdW": -3.28, "HSE06-D3(BJ)": -3.5, "spread": "0.69 eV (19%)"}, "vibrations": "calculated", "desorption": {"log10_prefactor_per_second_at_250_C": 23.8, "log10_rate_constant_per_second": {"r²SCAN+rVV10": [-17.0, -9.1, -3.9], "rev-vdW-DF2": [-8.8, -2.5, 1.7], "optB88-vdW": [-13.9, -6.6, -1.8], "HSE06-D3(BJ)": [-16.5, -8.7, -3.5], "spread": [8.2, 6.6, 5.6]}}}, "fastest_reaction_by_r²SCAN+rVV10_at_250_C": {"equation": "O–H* + Hf(NMe₂)₄ → O–Hf(NMe₂)₃* + HNMe₂", "doubts": ["Some of these results are doubtful; see the notes after them."], "sort": "exchange of its NMe₂ with the face's O–H", "lengths_at_its_top_Å": {"O–H, parting": 0.97, "H–N, forming": 2.2, "Hf–O, forming": 2.16}, "barrier_eV": {"r²SCAN+rVV10": 0.52, "rev-vdW-DF2": 0.35, "optB88-vdW": 0.39, "HSE06-D3(BJ)": 0.43, "spread": "0.17 eV (33%)"}, "reaction_energy_with_the_by_product_in_the_gas_eV": {"r²SCAN+rVV10": -2.77, "rev-vdW-DF2": -2.45, "optB88-vdW": -2.69, "HSE06-D3(BJ)": -2.85, "spread": "0.40 eV (14%)"}, "the_same_with_the_product_settled_to_a_lower_form_which_the_rates_do_not_use_eV": {"r²SCAN+rVV10": -3.51, "rev-vdW-DF2": -3.1, "optB88-vdW": -3.37, "HSE06-D3(BJ)": -3.63, "spread": "0.53 eV (15%)"}, "desorption_barrier_of_the_by_product_eV": {"r²SCAN+rVV10": 0.93, "rev-vdW-DF2": 0.75, "optB88-vdW": 0.91, "HSE06-D3(BJ)": 0.93, "spread": "0.18 eV (19%)"}, "vibrations": "calculated", "log10_prefactor_per_second_at_250_C": 12.4, "notes_on_the_results": {"doubts": ["On its path the molecule comes near its periodic image, so the values include that contact."]}}, "log10_rate_of_the_fastest_reaction_per_site_per_second": {"r²SCAN+rVV10": [4.1, 4.1, 4.0], "rev-vdW-DF2": [4.1, 4.1, 4.0], "optB88-vdW": [4.1, 4.1, 4.0], "HSE06-D3(BJ)": [4.1, 4.1, 4.0], "spread": [0.0, 0.0, 0.0]}, "other_reactions": [{"equation": "Hf(NMe₂)₄ → Hf(NMe₂)₃* + NMe₂*, with further changes of bonds", "doubts": ["Some of these results are doubtful; see the notes after them."], "r²SCAN+rVV10": {"reaction_energy_eV": -4.18}, "notes_on_the_results": {"doubts": ["Its saddle is very loose, or another motion's.", "Bonds other than its own changed too, and the energies include that.", "On its path the molecule comes near its periodic image, so the values include that contact.", "Its reaction energy is that of a lower form of the product, to which no way was calculated."]}}], "notes_on_the_results": {"doubts": ["The face has rearranged under the bound molecule, in that 6 of its Zn–O bonds parted. The binding includes that, and no barrier to it was searched for."]}}}, "comparison": {"about": "These are calculated steps on ideal slabs, and no forecast of whether or where a film grows, even where the methods agree. A rule that we built on such steps called 22 of 50 published cases of selective deposition rightly (44%), where always saying “no selectivity” gets 25. What follows comes from the same states as the rates above. The precursor's uptake is how often an empty site gains it for at least a second. Where the bound molecule stays that long, every collision is assumed to count, less any that a calculated saddle before that state turns back. Otherwise it's the collisions times the chance of its likeliest reaction that leaves its central atom there. It has a range where a product can fall back or carry that atom off, or where the whole molecule, if it ignored its neighbours, would fill most sites but leaves within a second, as the further step that uses that state up takes a second or no time. Where r²SCAN+rVV10 has a by-product leave within that second, its calculated exit is the further step, and gives no range.", "log10_of_the_precursor's_uptake_on_W(110)_over_that_on_ZnO": {"r²SCAN+rVV10": [0.0, 0.0, 0.0], "rev-vdW-DF2": [0.0, 0.0, 0.0], "optB88-vdW": [0.0, 0.0, 0.0], "spread": [0.0, 0.0, 0.0]}, "at_250_C": "By r²SCAN+rVV10, on W(110) the precursor binds by 4.0 eV and stays, and is assumed to be taken up at every collision, which is an upper limit, as any barrier on its way in is left out. On ZnO the precursor binds by 3.5 eV and stays, and is assumed to be taken up at every collision, which is an upper limit, as any barrier on its way in is left out. On ZnO the face has to rearrange to reach its bound state. Its calculated uptake is within tenfold on the two by all 3 methods. It's over 1 s⁻¹ on both by all 3 methods."}, "run_times": {"about": "Measured hours of all the calculations that this pair draws on, most of which other records share. A card is a GPU.", "programs": ["dft", "dft", "PET-MAD-S 1.6.0", "simple-dftd3 1.7"], "r²SCAN+rVV10": {"core_hours": 473.57}, "rev-vdW-DF2": {"core_hours": 24.32}, "optB88-vdW": {"core_hours": 16.94}, "HSE06-D3(BJ)": {"core_hours": 23.07, "card_hours": 0.01}, "ωB97M-V": {"core_hours": 8.59}, "searches, and other runs": {"core_hours": 120.38, "card_hours": 0.11}}}